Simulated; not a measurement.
{"step": "BHBr2* → BBr2* + H*", "face": "W(110)", "about": "Part of a network of reactions for the thermal atomic layer deposition of W on itself. The slab was cut from the crystal at rev-vdW-DF2's lattice (a = 3.172 Å), and is 6.7 Å thick, with its lowest 50% of atoms held. In rev-vdW-DF2's tests of this slab with Cl, CO and an adatom, a finer k-mesh than the energies' moved an energy of adsorption by up to 0.04 eV (2.1%), a wider cell (where the site was the same) by 0.010 eV (0.5%), and more held layers by 0.02 eV (0.8%), where the percentages are of those energies' mean size.", "method": "Plane-wave PAW DFT in our DFT code. rev-vdW-DF2 made the structures and vibrations, from starts that learned potentials proposed, and r²SCAN+rVV10, optB88-vdW and RPBE are single points on those structures. optB88-vdW is close kin to rev-vdW-DF2, so their agreement shows little, and RPBE has no dispersion, so it binds large fragments too weakly. A star marks what is adsorbed. Each fragment is alone in its cell on a clean face, where a film that grows is crowded and rough. Energies are electronic, with no zero-point energy unless they say so. The slab is W64, with its lowest 32 atoms held, in a cell of 1.14 nm² by 22.5 Å, with a dipole correction. Its k-mesh is 3×3 for structures and 3×3 for energies, which are extrapolated from a Gaussian smearing of 0.2 eV. Each energy had a search for lower electronic states. rev-vdW-DF2's also tested for a magnet, and the other methods have spin only where it found one. Wavenumbers are with the slab held still, so by the reduced mass the stretch of a bond to one of its atoms is too low, by up to about half where that atom is much the lighter. Reactants and products are each at their lowest found, and apart, from runs that aren't among those timed here. Free molecules and solids were relaxed in rev-vdW-DF2 too, in cells and meshes of their own, and each method has one cutoff for them and the slab. Atoms count as bonded within 1.22 times the sum of their covalent radii plus 0.1 Å, and hollows of different stacking aren't told apart.", "search": "The learned potential PET-MAD began 18 scans and 40 guesses with the bonds half made, and refined the lowest, which it also tried at 24 other places. Another learned potential climbed from 32 copies of the lowest tops. DFT tried 2 of the lowest paths, and a lower one may exist. Moves between sites and conformers are taken to be faster than the step. One calculator jumped between all these structures, which is the likely cause of any warning on its trajectory's energy.", "known_errors": ["Against 15 barriers of small molecules on Ru, Rh, Ir and NiAl, derived from measurements (three are those of functionals that match molecular beams, one of them RPBE), the mean absolute error was 0.41 eV (46% of the mean size) in rev-vdW-DF2, 0.50 (55%) in r²SCAN+rVV10, 0.35 (39%) in optB88-vdW and 0.16 (18%) in RPBE. On average rev-vdW-DF2 put the 7 from the gas 0.56 eV (77%) too low, the 5 splittings on the surface 0.29 eV (31%) too low and the 3 recombinations 0.28 eV (22%) too high. In rev-vdW-DF2, 29 differences between them of over 0.2 eV (0.87 on average) were 58% off, and 86% had the right sign. So rev-vdW-DF2 missed our pass mark (0.2 eV and 25%, with differences under 50% off and 85% right in sign). RPBE met it. Trends between faces are barely tested. No measured case had a halogen, a precursor or a large ligand, or was on Mo or a silicide.", "A random 162 steps were searched again on PET-MAD alone, about three times as hard and from another seed. In rev-vdW-DF2 its top was over 0.1 eV lower (about 14% of a typical barrier) in 24, and that much higher in 11. Only 10 of the lower ones were converged saddles that lead to the products, and those were at most 0.5 eV lower.", "As a test of the program alone, VASP made r²SCAN+rVV10 single points on the same structures for 1099 steps of smaller fragments without spin. Its barriers differed from our DFT code's by a mean 0.004 eV (0.6% of their mean size), and by at most 0.03."], "outcome": "The top is a saddle that was converged on DFT's forces, with a negative curvature along its mode. DFT relaxations from its two sides gave the structures before and after it. Those could stop at 0.05 eV/Å, so either may be a shelf and no true minimum.", "top_above_the_reactants_eV": {"rev-vdW-DF2": 0.5, "r²SCAN+rVV10": 0.5, "optB88-vdW": 0.52, "RPBE": 0.49, "range": "0.03 eV, 6% of their mean size (0.02 eV without RPBE)"}, "top_above_the_free_molecule_eV": {"rev-vdW-DF2": -2.32, "r²SCAN+rVV10": -2.66, "optB88-vdW": -2.17, "RPBE": -1.3, "range": "1.36 eV, 64% of their mean size (0.49 eV without RPBE)", "signs": "agree"}, "reaction_energy_eV": {"rev-vdW-DF2": -0.07, "r²SCAN+rVV10": -0.17, "optB88-vdW": -0.02, "RPBE": -0.04, "range": "0.15 eV, of values near zero (0.15 eV without RPBE)", "signs": "too near zero to tell"}, "rates": {"about": "By transition-state theory, at kT/h over the highest in free energy of the top and the two sides, with no tunnelling, diffusion or count of equivalent paths. Where two fragments meet, a constant is per site, and is to be multiplied by both coverages. The adsorbate's atoms vibrate harmonically on a rigid slab, with imaginary modes and those under 50 cm⁻¹ raised to that, which understates the entropy of what is loosely bound.", "°C": [200, 300, 400], "forward": {"rev-vdW-DF2_zero_point_change_to_the_top_eV": -0.12, "rev-vdW-DF2_prefactor_over_the_top_at_300_°C_per_s": "2.4e+13", "log10_rate_constant_per_s": {"rev-vdW-DF2": [9.2, 10.0, 10.6], "r²SCAN+rVV10": [9.2, 10.0, 10.6], "optB88-vdW": [9.0, 9.9, 10.5], "RPBE": [9.3, 10.1, 10.7], "range": [0.3, 0.2, 0.2], "range_without_RPBE": [0.2, 0.1, 0.1]}}, "backward": {"rev-vdW-DF2_zero_point_change_to_the_top_eV": -0.04, "rev-vdW-DF2_prefactor_over_the_top_at_300_°C_per_s": "1.2e+13", "log10_rate_constant_per_s": {"rev-vdW-DF2": [7.4, 8.5, 9.2], "r²SCAN+rVV10": [6.4, 7.6, 8.5], "optB88-vdW": [7.7, 8.7, 9.4], "RPBE": [7.9, 8.8, 9.5], "range": [1.5, 1.2, 1.0], "range_without_RPBE": [1.3, 1.1, 0.9]}}, "from_the_gas": {"about": "Of an ideal gas that is trapped at every collision, and then either leaves or takes this step, on 15 sites a nm².", "collisions_per_site_and_s_at_10_Pa": [6200.0, 5600.0, 5200.0], "log10_chance_per_collision": {"rev-vdW-DF2": [0.0, 0.0, 0.0], "r²SCAN+rVV10": [0.0, 0.0, 0.0], "optB88-vdW": [0.0, 0.0, 0.0], "RPBE": [0.0, 0.0, 0.0], "range": [0.0, 0.0, 0.0], "range_without_RPBE": [0.0, 0.0, 0.0]}}}, "in_rev-vdW-DF2": {"apart": {"BHBr2*": "Br to 1 W (×2); B to 3 W; H to 1 W", "BBr2*": "Br to 1 W; B to 3 W; Br to 2 W", "H*": "H to 3 W"}, "along_the_path": {"before": {"eV_against_the_top_on_the_structures_mesh": -0.5, "parting_B2–H3_Å": 1.29, "bonded": "Br to 1 W (×2); B to 3 W; H to 1 W"}, "top": {"eV_against_the_top_on_the_structures_mesh": 0.0, "parting_B2–H3_Å": 1.98, "bonded": "Br to 1 W (×2); B to 3 W; H to 1 W"}, "after": {"eV_against_the_top_on_the_structures_mesh": -0.36, "parting_B2–H3_Å": 2.79, "bonded": "Br to 1 W (×2); B to 3 W; H to 2 W"}}, "at_the_top": {"bonds_to_the_slab_Å": {"Br1–W(s)": [2.71], "B2–W(s)": [2.19, 2.44, 2.47], "H3–W(s)": [1.8], "Br4–W(s)": [2.72]}, "own_bonds_Å": {"Br1–B2": 2.07, "B2–Br4": 2.06}, "bader_charge_e": -0.95, "bader_charges_e": {"Br1": -0.44, "B2": 0.21, "H3": -0.27, "Br4": -0.44}, "work_function_eV": {"clean": 5.02, "with_it": 4.74}, "d_band_centre_of_the_bonded_atoms_when_clean_eV": 0.0, "largest_move_of_a_slab_atom_Å": 0.09, "wavenumbers_cm-1": "767i 31 54 72 121 121 166 220 362 481 569 1688", "structure_Å": "Br1 0.00 0.00 2.75; B2 -1.42 -1.07 1.69; H3 -2.82 0.33 1.70; Br4 -1.94 -2.74 2.78; W(s) 0.23 -0.29 0.07; W(s) -1.65 -2.93 0.08; W(s) -2.59 -0.27 0.02"}}, "notes": ["No barrier was sought between the gas and its adsorbed state."], "run_times": ["a search for a fragment's poses with the learned potential PET-MAD (68 atoms): 439 s on 16 vCPUs (AMD EPYC).", "a search for a step's saddles with the learned potential PET-MAD (68 atoms): 939 s on 16 vCPUs (Intel Xeon).", "rev-vdW-DF2 search for a saddle and its ends in our DFT code, with the learned potential PET-MAD choosing the steps, 2 runs (68 atoms): 619 to 1,260 s each on 16 vCPUs (AMD EPYC).", "rev-vdW-DF2 relaxation of a slab in our DFT code (64 atoms): 78 s on 16 vCPUs (Intel Xeon).", "rev-vdW-DF2 single point on a slab in our DFT code, with a search for lower electronic states, 3 runs (64 to 68 atoms): 35 to 337 s each on 16 vCPUs (AMD EPYC).", "r²SCAN+rVV10 single point on a slab in our DFT code, with a search for lower electronic states, 2 runs (64 to 68 atoms): 122 to 196 s each on 16 vCPUs (AMD EPYC, Intel Xeon).", "optB88-vdW single point on a slab in our DFT code, with a search for lower electronic states, 2 runs (64 to 68 atoms): 75 to 160 s each on 16 vCPUs (AMD EPYC).", "RPBE single point on a slab in our DFT code, with a search for lower electronic states, 2 runs (64 to 68 atoms): 36 to 40 s each on 16 vCPUs (AMD EPYC).", "searches for saddles and their ends with a learned potential, and not DFT (68 atoms): 15 s on one shared H100.", "rev-vdW-DF2 force constants of an adsorbate by finite differences in our DFT code (68 atoms): 2,134 s on 16 vCPUs (Intel Xeon)."]}